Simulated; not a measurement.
{"formula": "Ca3GeN3", "space_group": "R-3", "property": "electronic permittivity and Born charges", "method": {"name": "HSE06 perturbation theory, with the ions held, on the structure from r²SCAN", "program": "dft", "known_error": "In our tests of HSE06 on 19 crystals without moments, the electronic permittivity was typically 2% from the measured one, and at worst 35% too low."}, "notes": ["The indices and the reflectance, at normal incidence, hold well below the gap and above the vibrations, and the polarisability is by Clausius and Mossotti's relation. A single permittivity is a mean over directions, and the single index and the reflectance follow from the mean electronic permittivity. The principal indices are listed lowest first, and the birefringence is their spread.", "Tensors have x along a and y in the plane of a and b, and a Born tensor is that of the atom at its site's listed position, with a row for each direction of the field.", "The structure's stability wasn't tested in HSE06."], "caution": "Some of these results are doubtful; see the notes after them.", "values": {"electronic_permittivity": 5.3, "refractive_index": 2.3, "principal_refractive_indices": [2.247, 2.247, 2.41], "birefringence": 0.163, "reflectance_below_the_gap": 0.156, "electronic_polarisability_Å3_per_formula_unit": 15.9, "electronic_permittivity_tensor": [[5.05, 0, 0], [0, 5.05, 0], [0, 0, 5.81]], "born_charges_e": [{"site": "Ca", "mean": 2.2, "tensor": [[2.08, 0.1, 0.58], [0.09, 2.35, -0.39], [0.41, -0.43, 2.16]]}, {"site": "Ge", "mean": 2.04, "tensor": [[2.21, 0.08, 0], [-0.08, 2.21, 0], [0, 0, 1.7]]}, {"site": "N", "mean": -2.88, "tensor": [[-2.79, 0.33, 0.29], [0.39, -3.12, -0.74], [0.09, -0.4, -2.73]]}]}, "structure": {"cell": {"a": 9.176, "c": 9.289}, "sites": [["Ca", "18f", 0.047, 0.2783, 0.1755], ["Ge", "6c", 0, 0, 0.3695], ["N", "18f", 0.0426, 0.2143, 0.6951]], "relaxed_in": "r²SCAN", "starting_structure": "a calculated one from the Open Quantum Materials Database"}, "ground_state": {"method": "r²SCAN", "program": "dft", "energy_above_hull_meV_per_atom": 0, "magnetic_order": "none"}, "notes_on_the_results": {"notes": ["Where the gap without exact exchange is narrow or closed, as it is here, HSE06's electronic permittivity can be far off.", "The remaining notes are on the crystal's structure and ground state.", "At its size, the gap in r²SCAN is typically 20 to 40% too narrow, by our tests, and can be under half the real one."]}, "run_times": {"this_property": ["HSE06 single point (14 atoms, 54 k-points): 16 s on 16 vCPUs (AMD EPYC).", "HSE06 DFPT permittivity and Born charges with their ground state (14 atoms, 54 k-points, 96-point k-mesh for the field's response in a reduced basis, 2×2×2 k-mesh for the exact exchange in that response): 33 min on 32 vCPUs (Intel Xeon).", "Together these used 18 vCPU-hours."]}}